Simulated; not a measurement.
{"formula": "La12Co6Si", "space_group": "Im-3", "property": "electric field gradients and quadrupole couplings", "method": {"name": "r²SCAN", "program": "dft", "known_error": "In our tests on 74 crystals, none a known magnet or with a U, 83 quadrupole couplings lay typically 10% from the measured ones, but small ones can be far off, and in four salts with nearly degenerate d orbitals Fe's Mössbauer splittings were mostly 1.6 to 3 times too large."}, "notes": ["The gradients are for atoms at rest. Vzz is the tensor's principal value of largest size. A coupling is the size of eQVzz/h, for the isotope's tabulated quadrupole moment Q (Stone, IAEA, INDC(NDS)-0833, 2021).", "The remaining notes are on the crystal's structure and ground state.", "r²SCAN puts the magnetic metals Cr, Fe and Co too low in energy beside many of their compounds, so one that has been made can seem unstable, most of all where that element is among its competing phases.", "r²SCAN can give a metal moments that are too large, or that the real one lacks, and can choose the wrong order."], "caution": "Some of these results are doubtful; see the notes after them.", "values": {"sites": {"La": {"Vzz_1e21_V_per_m2": 7.17, "asymmetry": 0.76, "isotope": "139La", "quadrupole_coupling_size_MHz": 35.7, "highest_NQR_line_MHz": 7.18}, "Co": {"Vzz_1e21_V_per_m2": -3.6, "asymmetry": 0.1, "Vzz_axis": "along ⟨100⟩", "isotope": "59Co", "quadrupole_coupling_size_MHz": 36.5, "highest_NQR_line_MHz": 7.82}, "Si": {"Vzz_1e21_V_per_m2": -0.17, "asymmetry": 0.28}}}, "structure": {"cell": {"a": 10.118}, "sites": [["La", "24g", 0, 0.1895, 0.3068], ["Co", "12e", 0.112, 0, 0.5], ["Si", "2a", 0, 0, 0]], "relaxed_in": "r²SCAN", "starting_structure": "a calculated one from the Alexandria database"}, "ground_state": {"method": "r²SCAN", "program": "dft", "energy_above_hull_meV_per_atom": 98, "magnetic_order": "ferrimagnetic", "kind_of_order_is_decided_in_this_method": false}, "notes_on_the_results": {"notes": ["Among the atoms of Co, Vzz lies along 3 different directions.", "By Löwdin's projections, Co's d orbitals hold 7.93 electrons, and dxy + dx²−y² − (dxz + dyz)/2 − dz² is +0.01, with z along the axis of Vzz. These counts move charge from anions to cations, so they compare only between sites with like neighbours, and to about 0.03 electron. A positive imbalance makes Vzz more positive, but uneven p orbitals, which aren't counted, often outweigh it.", "At La and Si, a coarser mesh of k-points may change the gradient by up to a quarter, or by 0.04 × 10²¹ V/m² where it is small.", "The gradients are those of the magnetic state, whose order, uneven filling of the orbitals or slight distortion can give a site a gradient or an asymmetry that the structure's symmetry forbids. Where it makes a site's atoms differ, the largest is given. Vzz runs from −3.60 to −2.60 at Co and from +6.79 to +7.17 at La. An NQR line leaves out the hyperfine field of that order, which would split it.", "The remaining notes are on the crystal's structure and ground state.", "The magnetic order is undecided, since the lowest states are too close to rank with confidence.", "A non-collinear magnetic order, of which none was calculated, is likely to be lower.", "In its magnetic order, a distortion strains the crystal by up to 0.3% and shifts atoms by up to 0.02 Å, which is averaged out in the structure that is given."]}, "run_times": {"this_property": ["r²SCAN single point with electric field gradients, 2 runs (19 atoms, spin-polarised): 62 s (192 k-points) and 8.0 min (500 k-points) on 16 vCPUs.", "r²SCAN single point (19 atoms, 6×6×6 k-mesh, spin-polarised): 2.0 min on 16 vCPUs (AMD EPYC).", "Together these used 3.0 vCPU-hours."]}}